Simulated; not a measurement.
{"formula": "W2RhIr", "space_group": "Pmmm", "property": "relaxed structure and formation energy", "method": {"name": "r²SCAN", "program": "dft", "known_error": "On alloys and other crystals with few anions or none in our tests, it missed measured formation enthalpies by 0.05 eV per atom and volumes by 1.5% on average. Its competing phases and elements may have used any of our builds. Put on one zero, their energies agreed within 0.13 meV per atom in nine of ten, but about one magnetic run in fifty ended in another state."}, "notes": ["A learned potential took the relaxation's first steps, and DFT finished it. No distortion of lower symmetry was looked for, except any that an order of spins or orbitals brings, so the crystal may be unstable against one.", "The values with spin–orbit coupling rest on a further run, with no atom moved. All the others leave it out.", "The hull is built from a list of measured and predicted phases of these elements, in the same method. Most of those were relaxed by a learned potential and then loosely by DFT, which in a few left the potential's cell as it was.", "In our tests the cohesive energies of 22 transition metals missed by 0.4 eV per atom on average, and a compound carries its elements' errors in proportion.", "The states at the Fermi level are averaged over about 0.1 eV.", "The formation energy is relative to bcc W, fcc Rh and fcc Ir.", "Our list of phases has no other structure of this formula, so none was compared."], "structure": {"cell": {"a": 2.749, "b": 3.907, "c": 5.497}, "sites": [["W", "2q", 0, 0, 0.2506], ["Rh", "1f", 0.5, 0.5, 0], ["Ir", "1h", 0.5, 0.5, 0.5]], "relaxed_in": "r²SCAN", "before_relaxation": {"source": "a calculated one from the Alexandria database", "space_group": "Pmmm", "cell": {"a": 2.763, "b": 3.939, "c": 5.554}, "sites": [["W", "2q", 0, 0, 0.2506], ["Rh", "1f", 0.5, 0.5, 0], ["Ir", "1h", 0.5, 0.5, 0.5]]}}, "values": {"formation_energy_eV_per_atom": -0.231, "energy_above_hull_meV_per_atom": 19, "cohesive_energy_eV_per_atom": 7.36, "band_gap_eV": 0.0, "states_at_fermi_level_per_eV_per_atom": 0.41, "unenhanced_sommerfeld_coefficient_mJ_per_K2_per_mol_of_atoms": 0.96, "density_g_per_cm3": 18.64, "volume_Å3_per_atom": 14.76, "magnetic_order": "none", "formation_energy_with_spin_orbit_eV_per_atom": -0.221, "band_gap_with_spin_orbit_eV": 0.0, "states_at_fermi_level_with_spin_orbit_per_eV_per_atom": 0.42, "dimensions_of_bonding": 3, "is_polar": false, "nearest_neighbours_Å": {"W–W": 2.74, "Rh–Ir": 2.75}, "neighbours": {"W": "4 W (1 at 2.74, 2 at 2.75 and 1 at 2.76 Å), 4 Ir at 2.75 Å and 4 Rh at 2.76 Å [cuboctahedron]", "Rh": "2 Ir at 2.75 Å, 2 Rh at 2.75 Å and 8 W at 2.76 Å [cuboctahedron]", "Ir": "2 Rh at 2.75 Å, 2 Ir at 2.75 Å and 8 W at 2.75 Å [cuboctahedron]"}, "lowest_mixture_of_other_formulas": [{"formula": "WIr", "space_group": "Pmma", "share_of_atoms": 0.5, "formation_energy_eV_per_atom": -0.301, "structure_is_from": "the Materials Project"}, {"formula": "WRh2", "space_group": "Pnma", "share_of_atoms": 0.375, "formation_energy_eV_per_atom": -0.264, "structure_is_from": "Alexandria"}, {"formula": "W", "share_of_atoms": 0.125}], "energy_above_that_mixture_meV_per_atom": 19}, "notes_on_the_results": {"notes": ["No lower state came from starting with parallel spins."]}, "run_times": {"relaxation_and_ground_state": ["The learned potential PET-MAD, first guess at the structure, which DFT may not use (4 atoms): 14 s on 4 vCPUs (AMD EPYC).", "r²SCAN single point, 4 runs (4 atoms): from 9 s (140 k-points, spin-polarised) to 15 s (540 k-points, spin-polarised, light settings) on 4 vCPUs (Intel Xeon), summing to 48 s.", "r²SCAN relaxation (4 atoms, 600 k-points, 6 steps): 9 s on 4 vCPUs (AMD EPYC).", "r²SCAN relaxation (4 atoms, 3,564 k-points, 5 steps): 10 s on 16 vCPUs (AMD EPYC).", "r²SCAN single point with band energies (4 atoms, 700 k-points, bands at 551 k-points): 25 s on 4 vCPUs (Intel Xeon).", "r²SCAN single point with density of states (4 atoms, 2,592 k-points): 39 s on 4 vCPUs (Intel Xeon).", "r²SCAN+SOC single point with density of states (4 atoms, 2,592 k-points): 43 s on 16 vCPUs (Intel Xeon).", "Together these used 23 vCPU-minutes."]}}